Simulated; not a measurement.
{"formula": "Ge4Sb2Te7", "space_group": "R-3m", "property": "relaxed structure and formation energy", "method": {"name": "r²SCAN+rVV10", "program": "dft", "known_error": "On layered crystals in our tests, it missed measured formation enthalpies by 0.08 eV per atom and volumes by 1.9% on average. Its competing phases and elements may have used any of our builds. Put on one zero, their energies agreed within 0.13 meV per atom in nine of ten, but about one magnetic run in fifty ended in another state."}, "notes": ["The values with spin–orbit coupling rest on a further run, with no atom moved. All the others leave it out.", "The hull is built from a list of measured and predicted phases of these elements, in the same method. Most of those were relaxed by a learned potential and then loosely by DFT, which in a few left the potential's cell as it was.", "A label such as Ge1 counts that element's sites, in the structure's order.", "The formation energy is relative to diamond Ge, rhombohedral Sb and trigonal Te.", "Our list of phases has no other structure of this formula, so none was compared.", "Its two gaps alone don't show whether spin–orbit coupling has inverted the bands.", "Without spin–orbit coupling, a narrow gap in r²SCAN+rVV10 of a compound of Sb, Te, Hg or Tl can be too wide as well as too narrow.", "With spin–orbit coupling a gap in r²SCAN+rVV10 is usually too narrow, unless the bands are inverted, so it needn't be nearer the real one than the gap without."], "caution": "Some of these results are doubtful; see the notes after them.", "values": {"formation_energy_eV_per_atom": -0.066, "energy_above_hull_meV_per_atom": 27, "cohesive_energy_eV_per_atom": 3.09, "band_gap_eV": 0.27, "gap_is_direct": true, "least_direct_gap_eV": 0.27, "density_g_per_cm3": 6.34, "volume_Å3_per_atom": 28.74, "magnetic_order": "none", "formation_energy_with_spin_orbit_eV_per_atom": -0.058, "band_gap_with_spin_orbit_eV": 0.07, "least_direct_gap_with_spin_orbit_eV": 0.07, "dimensions_of_bonding": 2, "is_polar": false, "nearest_neighbours_Å": {"Ge–Te": 2.96, "Sb–Te": 2.98}, "neighbours": {"Ge1 and Ge2": "6 Te at 2.96 to 2.99 Å [GeTe₆ octahedron]", "Sb": "6 Te (3 at 2.98 and 3 at 3.17 Å) [SbTe₆ octahedron, angles 84 to 93°]", "Te1 and Te4": "6 Ge at 2.97 to 2.99 Å", "Te2": "3 Sb at 2.98 Å", "Te3": "3 Ge at 2.96 Å and 3 Sb at 3.17 Å"}, "lowest_mixture_of_other_formulas": [{"formula": "GeSbTe3", "space_group": "R-3", "share_of_atoms": 0.769, "formation_energy_eV_per_atom": -0.108, "structure_is_by_analogy": true}, {"formula": "GeTe", "space_group": "R-3m", "share_of_atoms": 0.154, "formation_energy_eV_per_atom": -0.069, "structure_is_from": "Alexandria"}, {"formula": "Ge", "share_of_atoms": 0.077}], "energy_above_that_mixture_meV_per_atom": 27}, "measured": ["Measured: density 6.408 g/cm³ (trigonal, calculated from lattice parameters).", "Measured: formation enthalpy -134.9 kJ/mol (layered tetradymite-like, 298 K, silver-saturated, extrapolated from 455-505 K, EMF of galvanic cells).", "Measured: formation enthalpy -134.9 kJ/mol, or -0.10755 eV/atom (layered tetradymite-like, 298 K, silver-saturated, extrapolated from 455-505 K, EMF of galvanic cells)."], "structure": {"cell": {"a": 4.23, "c": 72.338}, "sites": [["Ge", "6c", 0, 0, 0.0708], ["Ge", "6c", 0, 0, 0.3098], ["Sb", "6c", 0, 0, 0.4553], ["Te", "3a", 0, 0, 0], ["Te", "6c", 0, 0, 0.1456], ["Te", "6c", 0, 0, 0.2394], ["Te", "6c", 0, 0, 0.3804]], "relaxed_in": "r²SCAN+rVV10", "before_relaxation": {"source": "a calculated one, made by putting other elements into a structure from the Materials Project or the Crystallography Open Database and relaxing it with the learned potential PET-OMat", "space_group": "R-3m", "cell": {"a": 4.307, "c": 73.349}, "sites": [["Ge", "6c", 0, 0, 0.0706], ["Ge", "6c", 0, 0, 0.3099], ["Sb", "6c", 0, 0, 0.4542], ["Te", "3a", 0, 0, 0], ["Te", "6c", 0, 0, 0.1437], ["Te", "6c", 0, 0, 0.2403], ["Te", "6c", 0, 0, 0.3799]]}}, "notes_on_the_results": {"notes": ["A learned potential took the relaxation's first steps, and DFT finished it. Its relaxation looked for no distortion of lower symmetry, except any that an order of spins or orbitals brings. A separate calculation of its harmonic phonons, in the same method, gave an imaginary mode. That may mean that the crystal would distort at 0 K. These values are for the structure as given.", "With a gap as narrow as this crystal's, r²SCAN+rVV10 can put the wrong valley lowest, as it does in Ge.", "Through its 6 Te, Ge1 shares edges with 9 Ge and 3 Sb, and corners with 3 Ge (Ge–Te–Ge 180°) and 3 Sb. Through its 6 Te, Ge2 shares edges with 12 Ge, and corners with 6 Ge (Ge–Te–Ge 180°). Through its 6 Te, Sb shares edges with 3 Ge and 6 Sb, and corners with 3 Ge.", "The strongest bonds, judged by their lengths, form layers, and the shortest contact between those is Te–Te at 3.90 Å.", "No moments survive from a start with parallel spins.", "The band gap is direct, at Γ."]}, "run_times": {"relaxation_and_ground_state": ["The learned potential PET-MAD, first guess at the structure, which DFT may not use (13 atoms): 11 s on 4 vCPUs (Intel Xeon).", "r²SCAN+rVV10 single point, 2 runs (13 atoms, 49 k-points): 7 s and 43 s (spin-polarised) on 4 vCPUs.", "r²SCAN+rVV10 relaxation (13 atoms, 49 k-points, 7 steps): 25 s on 4 vCPUs (Intel Xeon Platinum 8488C).", "r²SCAN+rVV10 relaxation (13 atoms, 121 k-points, 6 steps): 15 s on 16 vCPUs (Intel Xeon Platinum 8375C).", "r²SCAN+rVV10 single point with band energies, 2 runs (13 atoms, 64 k-points): 10 s (bands at 37 k-points) and 30 s (bands at 58 k-points) on 16 vCPUs (Intel Xeon).", "r²SCAN+rVV10 single point with band energies (13 atoms, 64 k-points, bands at 3 k-points): 10 s on 4 vCPUs (AMD EPYC).", "r²SCAN+rVV10+SOC single point with band energies (13 atoms, 49 k-points, bands at 9 k-points): 46 s on 16 vCPUs (Intel Xeon).", "r²SCAN+rVV10+SOC single point with band energies (13 atoms, 49 k-points, with a search for the band edges over many further k-points): 4 s on one H100 GPU.", "Together these used 33 vCPU-minutes and 4 s of an H100."]}}